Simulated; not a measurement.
{"formula": "LiSc3Ru2", "space_group": "P4/mmm", "property": "plasma frequency and Fermi velocity", "method": {"name": "r²SCAN", "program": "The DFT code and BoltzTraP2 26.3.1", "known_error": "In our tests on 28 metals, its plasma frequencies missed the measured ones by 13% in the median and were mostly too high, most of all in the magnets Fe and FeSn, at 1.7 and 2.6 times the measured."}, "notes": ["BoltzTraP2 interpolated the bands from 1144 irreducible k-points. The sums over the Fermi surface are at 300 K, without spin–orbit coupling. The plasma frequency is Drude's, unscreened. All electrons are taken to have one mean free path λ, which isn't calculated. Correlations that make electrons heavier are left out."], "structure": {"cell": {"a": 3.223, "c": 10.838}, "sites": [["Li", "1a", 0, 0, 0], ["Sc", "1d", 0.5, 0.5, 0.5], ["Sc", "2h", 0.5, 0.5, 0.2155], ["Ru", "2g", 0, 0, 0.3467]], "relaxed_in": "r²SCAN", "starting_structure": "a calculated one from the Open Quantum Materials Database"}, "values": {"plasma_frequency_eV": 4.45, "rms_fermi_velocity_1e5_m_per_s": 5.4, "resistivity_times_mean_free_path_1e-16_ohm_m2": 14.4, "lowest_plasma_frequency_eV": 3.89, "highest_plasma_frequency_eV": 5.4, "resistivity_times_mean_free_path_along_best_axis_1e-16_ohm_m2": 10.4, "resistivity_times_mean_free_path_along_worst_axis_1e-16_ohm_m2": 17.8}, "ground_state": {"method": "r²SCAN", "program": "dft", "energy_above_hull_meV_per_atom": 18, "magnetic_order": "none"}, "notes_on_the_results": {"notes": ["The plasma frequency is 3.89 eV in the ab plane and 5.40 along c, with a root mean square of 4.45. On their own k-mesh, these sums have 0.49 states per eV and atom at the Fermi level.", "The resistivity times λ is 17.8 × 10⁻¹⁶ Ω m² in the ab plane and 10.4 along c, with a harmonic mean of 14.4."]}, "run_times": {"this_property": ["r²SCAN single point with band energies, 2 runs (6 atoms, 392 k-points): 12 s (bands at 180 k-points) and 15 s (bands at 72 k-points) on 4 vCPUs (Intel Xeon).", "r²SCAN single point with band energies, 5 runs (6 atoms, 392 k-points): from 8 s to 26 s (both of those: bands at 320 k-points) on 16 vCPUs, summing to 76 s.", "BoltzTraP2, band interpolation and Boltzmann transport, 4 runs (6 atoms, 6 bands): from 7 s (72 irreducible k-points) to 16 s (1,144 irreducible k-points) on 4 vCPUs (AMD EPYC), summing to 44 s.", "Together these used 25 vCPU-minutes."]}}